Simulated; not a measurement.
{"formula": "MgGa2SnO6", "space_group": "R3", "property": "elastic stiffness", "method": {"name": "r²SCAN, from the stresses under strains of about 1% with the atoms relaxed, at 0 K", "program": "dft", "known_error": "In our tests of r²SCAN on semiconductors and insulators without moments, the bulk modulus was typically 6% from the measured one (167 crystals), and the shear modulus 4%, mostly too high (57)."}, "notes": ["The constants are the independent ones, in Voigt's notation, with x along a and y in the plane of a and b.", "The first three moduli are a polycrystal's, as Hill's means of Reuss's and Voigt's bounds, and they give the sound speeds and the Debye temperature. The hydrostatic bulk modulus is a single crystal's, in the limit of zero pressure. The minimum conductivity is Cahill's estimate of what vibrations alone would carry in the same solid fully disordered, at high temperature, and isn't the crystal's.", "An elastically stable crystal can still have unstable vibrations.", "The values leave out spin–orbit coupling.", "The remaining notes are on the crystal's structure and ground state.", "The gap in r²SCAN is typically 20 to 30% too narrow, by our tests."], "structure": {"cell": {"a": 5.12, "c": 13.753}, "sites": [["Mg", "3a", 0, 0, 0], ["Ga", "3a", 0, 0, 0.2129], ["Ga", "3a", 0, 0, 0.7105], ["Sn", "3a", 0, 0, 0.5014], ["O", "9b", 0.0378, 0.3553, 0.7733], ["O", "9b", 0.0427, 0.6855, 0.2727]], "relaxed_in": "r²SCAN", "starting_structure": "a calculated one from the Alexandria database"}, "values": {"bulk_modulus_GPa": 193, "shear_modulus_GPa": 90.1, "young_modulus_GPa": 234, "poisson_ratio": 0.3, "elastically_stable": true, "elastic_constants_GPa": {"C11": 346, "C12": 155, "C13": 109, "C33": 308, "C44": 79.4, "C14": 17.8, "C15": -1.1}, "density_g_per_cm3": 6.04, "hydrostatic_bulk_modulus_GPa": 192, "bulk_modulus_bounds_GPa": [192, 194], "shear_modulus_bounds_GPa": [87.6, 92.7], "universal_anisotropy_index": 0.3, "bulk_over_shear_modulus": 2.14, "young_moduli_along_x_y_z_GPa": [256, 256, 260], "linear_compressibilities_along_x_y_z_per_TPa": [1.52, 1.52, 2.17], "longitudinal_sound_speed_km_per_s": 7.2, "transverse_sound_speed_km_per_s": 3.86, "mean_sound_speed_km_per_s": 4.31, "debye_temperature_K": 588, "minimum_lattice_thermal_conductivity_W_per_m_K": 1.7}, "ground_state": {"method": "r²SCAN", "program": "dft", "energy_above_hull_meV_per_atom": 59, "magnetic_order": "none"}, "run_times": {"this_property": ["r²SCAN relaxation in a fixed cell for the elastic constants, 4 runs (10 atoms, 6×6×6 k-mesh): from 16 s (4 steps) to 19 s (5 steps) on 16 vCPUs (AMD EPYC), summing to 68 s."]}}